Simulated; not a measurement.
{"formula": "GaTaO4", "space_group": "P2/c", "property": "barrier to an ion's migration", "of": {"ion": "Ga", "charge": 3, "mechanism": "vacancy", "path": "the easiest"}, "method": {"name": "r²SCAN in a supercell, on paths from nudged elastic bands in the learned potential PET-MAD", "program": "The DFT code, with UPET 0.3.1 and ASE 3.30 for the paths"}, "notes": ["The barrier is the least energy, above the lowest form of one isolated vacancy, at which the hops that were found join into an endless path. The energy to make the vacancy, its binding to other defects, and zero-point motion are left out.", "The potential's own values come from structures that the learned potential PET-MAD relaxed and DFT didn't. The potential was trained on r²SCAN, and has no notion of charge.", "Within one search, any second potential only recalculates the energies, with no atom moved, and its figures aren't given here.", "Fixed settings of the search for hops, unless a run says otherwise: BFGS relaxes the defect's forms to 0.015 eV/Å or for 150 steps, whichever comes first. A band starts with 5 to 9 images between its ends, and has springs of 1 eV/Å² and the improved tangent. FIRE moves it to 0.3 eV/Å or for 25 steps, and then, with its top image climbing and looser limits for the others, to 0.04 eV/Å or for 80 steps. A band that passes a resting place is split there. A top image that hasn't settled is then moved on its own, by BFGS. A hop is given up if its ends relax to other places, if over 0.12 eV/Å is left on its top image, or if an atom jumps over 2.2 Å between images. In a larger cell BFGS relaxes each form and saddle to 0.01 eV/Å or for 110 steps, with a saddle kept from moving along its band. Any band still running 120 minutes into the search is stopped, and so is any relaxation at 180 minutes.", "Fixed settings of DFT's correction of a hop: it takes up to 10 quasi-Newton steps, which start from the potential's force constants and move no atom over 0.2 Å. They end once the next is predicted to change the energy by under 0.02 eV, or 0.06 after the last that is allowed, and that change is added. A saddle whose first forces reach 0.15 eV/Å (rms) is also tested by a step off it, if any step is left.", "The values leave out spin–orbit coupling.", "The remaining notes are on the crystal's structure and ground state.", "In a wide-gap oxide of Ti, V, Nb, Ta, Mo or W, the gap in r²SCAN is typically 0 to 15% below the measured edge of absorption, by our tests."], "caution": "Some of these results are doubtful; see the notes after them.", "values": {"barrier_eV": 2.29, "path_crosses_the_crystal": "along c", "hops_calculated_in_DFT": [{"between": "two Ga sites", "length_Å": 3.07, "direction": "in the bc plane", "saddle_above_the_lowest_form_eV": 2.29}, {"between": "two Ga sites", "length_Å": 4.59, "direction": "along a", "saddle_above_the_lowest_form_eV": 2.52}], "neighbours_of_the_moving_ion": {"at_the_limiting_saddle": "3 O at 1.72 to 1.81 Å", "nearest_other_atom_there": "O at 2.31 Å", "nearest_O_there_had_they_not_moved": "1.44 to 1.76 Å", "nearest_O_when_it_is_on_its_lattice_site": "6 at 1.95 to 2.04 Å"}, "by_the_learned_potential_alone": {"barrier_without_size_correction_eV": null, "energies_along_the_limiting_hop_without_size_correction_eV": [0.0, 0.51, 1.73, 2.29, 1.97, 1.83, 1.75, 0.62, 0.02], "limiting_hop_bows_by_Å": 0.7}}, "structure": {"cell": {"a": 4.595, "b": 5.574, "c": 4.966, "beta": 90.53}, "sites": [["Ga", "2e", 0, 0.1617, 0.25], ["Ta", "2f", 0.5, 0.6797, 0.25], ["O", "4g", 0.229, 0.1139, 0.9206], ["O", "4g", 0.2718, 0.386, 0.4194]], "relaxed_in": "r²SCAN", "starting_structure": "a calculated one from the Materials Cloud three-dimensional crystals database, as copied in the data set Massive Atomic Diversity"}, "ground_state": {"method": "r²SCAN", "program": "dft", "energy_above_hull_meV_per_atom": 0, "magnetic_order": "none"}, "notes_on_the_results": {"notes": ["The supercell has 48 atoms and repeats every 8.7 Å, with the crystal's lattice held. The vacancy is made by removing Ga³⁺, against a uniform background charge, so no polaron goes with it. A real vacancy may take a lower charge than that.", "The barrier isn't corrected for the strain between the defect and its periodic copies, which is often worth 0.1 eV. The potential's correction, from a cell of 288 atoms (14.9 Å), wasn't applied, since its energies, on structures that it relaxed and DFT didn't, shift there against each other by up to 0.45 eV, which is more than strain would explain, so the cell's size may matter more than usual. By a sum over point charges, the charge's interaction with its copies makes the barrier too high by about 2.1 eV divided by the static permittivity, which wasn't calculated.", "On the potential's vacancy and saddle, r²SCAN found forces of 0.43 eV/Å (rms). Relaxing them in r²SCAN moved atoms by up to 0.06 Å. That took 2 steps for the vacancy and 4 steps for the saddle.", "Joining hops into one network in all three directions takes 3.25 eV, by a calculation that rests partly on structures which only the potential relaxed.", "The potential's own barrier has no value, since the top of a hop that may decide the barrier changes from 2.29 to 1.83 eV between supercells of 48 and 288 atoms. Taken as they stand, its energies give 2.29 eV in this supercell.", "The search follows a limited number of forms and hops, and can miss a lower path. Of 7 candidate hops, 5 were followed to a saddle."]}, "run_times": {"this_property": ["The learned potential PET-MAD, relaxations and nudged elastic bands for a vacancy's hops (47 atoms, at least 5 paths, minima and saddles relaxed again with 287 atoms): 5.2 min on 16 vCPUs (Intel Xeon).", "The learned potential PET-MAD, finite-difference Hessian to precondition DFT's steps, 3 runs (47 atoms): 34 to 35 s each on 4 vCPUs (AMD EPYC), summing to 1.7 min.", "r²SCAN single point, 15 runs (47 atoms, 1 k-point, charged cell): 6 to 12 s each on 4 vCPUs (AMD EPYC), summing to 1.8 min.", "Together these used 97 vCPU-minutes."]}}